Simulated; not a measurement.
{"property": "migration barrier of a dopant or an impurity", "host": "Y3Al5O12", "host_structure": "garnet", "guest": "C", "defect": "interstitial C", "charge": -2, "unpaired_electrons": 0, "choice_of_charge": "A rough first look in r²SCAN tried the charges +4, +2, 0 and −2. This one was taken as the lowest of those over part of the gap. It needn't be the stable one at a given Fermi level.", "definition": "The highest point of the lowest path that was found on which the guest can travel without end in at least one direction, counted from the defect's lowest form (a form is a relaxed local minimum), at a fixed charge and spin. As for diffusion in equilibrium, the path needn't pass through that form, though a guest that starts there has to get out of it first. The guest may take a host atom's site while that atom stays beside it (within 3.3 Å for the lowest form, unless the path has a lower one, and about 4.7 Å on the way, or 0.3 Å more in the larger cell). It leaves out the energy to form the defect, and any trapping at others.", "method": "Plane-wave PAW DFT in our DFT code, on the host's r²SCAN lattice, with the supercell fixed and all atoms free. Forms were relaxed from many starts and joined by climbing-image elastic bands, in r²SCAN at 420 eV, in 80 sites with one mean-value k-point. The search then went on from its low forms and hops in 320 sites with the Γ point. In all it took 212 relaxations and 134 bands in r²SCAN. r²SCAN's barrier is from single points on the deciding structures, at 520 eV with one mean-value k-point. HSE06's adds to each of those the change from r²SCAN to HSE06 in the 80-site cell, where both relaxed the forms and the bands. HSE06 had no search of its own. The barrier has no spin polarisation. Single points at 420 eV, with the searches' k-points, then tested the lowest form and the highest saddle against r²SCAN's triplet and, if that lay under 2.5 eV above, against a start with opposite spins. Warnings about magnetism can come from those. A charged cell has a uniform background, and no correction, which would nearly cancel in a barrier. There is no zero-point, thermal, spin–orbit or added dispersion term.", "known_errors": "Against measured barriers of interstitials, r²SCAN missed 13 in covalent semiconductors, mostly silicon, by 0.11 eV on average (at worst 0.75 too low); 5 of H, Li and He in TiO₂, SnO₂ and In₂O₃ by 0.42 eV on average (at worst 1.15 too low); and 10 loosely measured ones, most in nitrides, by 0.43 eV on average (at worst 1.15 too low). HSE06 did about as well. None was of a halogen or in HfO₂, ZrO₂ or Al₂O₃, and a measured barrier can include trapping or be along a harder direction. The search can miss a lower form or path. A second one, with other random starts and twice the effort, moved 3 of 97 barriers by over 0.1 eV. VASP, on the same structures, came within 0.02 eV of 18 r²SCAN barriers of closed-shell defects in hosts with a gap, on average, and 0.11 at worst.", "migration_barrier_eV": {"r2SCAN": 1.34, "HSE06": 1.39}, "r2SCAN_barrier_is_for_travel": "in all three dimensions", "directions": {"about": "These are r²SCAN's as relaxed, and those by extent count from form A. Directions and planes are in the conventional cell, and stand for their equivalents, which together may span more dimensions than one path does. All but the lowest had a lighter search, and so are upper bounds.", "r2SCAN_barriers_by_extent_of_travel_eV": {"in all three dimensions": 1.34}}, "path": {"about": "Structures and energies here are r²SCAN's as relaxed, before the final single points, and energies count from form A. A letter stands for all of a form's copies by symmetry, and a hop may be taken either way. Up to five of the lowest forms are listed, with those on the path. Other atoms than those named may lie well off their sites.", "forms": {"A": {"r2SCAN_energy_eV": 0.0, "is": "C on a site of O, with a displaced O atom 1.5 Å from it. Nearest to the guest are 1 O at 1.52 Å and 2 Al at 1.90 to 2.00 Å."}, "B": {"r2SCAN_energy_eV": 0.0, "is": "C on a site of O, with a displaced O atom 1.5 Å from it. Nearest to the guest are 1 O at 1.52 Å and 2 Al at 1.88 to 2.02 Å."}, "C": {"r2SCAN_energy_eV": 0.25, "is": "C on a site of O, with a displaced O atom 1.5 Å from it. Nearest to the guest are 1 O at 1.46 Å and 2 Al at 1.88 to 1.96 Å."}, "D": {"r2SCAN_energy_eV": 0.3, "is": "C on a site of O, with a displaced O atom 1.5 Å from it. Nearest to the guest are 1 O at 1.52 Å and 2 Al at 1.91 to 1.98 Å."}, "E": {"r2SCAN_energy_eV": 0.41, "is": "C on a site of O, with a displaced O atom 1.4 Å from it. Nearest to the guest are 1 O at 1.45 Å and 2 Al at 1.91 to 1.98 Å."}, "F": {"r2SCAN_energy_eV": 0.46, "is": "C on a site of O, with a displaced O atom 1.5 Å from it. Nearest to the guest are 1 O at 1.53 Å and 2 Al at 1.88 to 1.95 Å."}, "G": {"r2SCAN_energy_eV": 0.56, "is": "C 0.7 Å from a site of O, with a displaced O atom 1.6 Å from it. Nearest to the guest are 1 O at 1.55 Å and 2 Al at 1.88 to 1.93 Å."}, "H": {"r2SCAN_energy_eV": 1.09, "is": "C between the sites. Nearest to the guest are 1 O at 1.48 Å and 2 Al at 1.86 to 2.05 Å."}}, "hops": [{"hop": 1, "between": ["F", "A"], "largest_moves": "O by 2.4 Å", "r2SCAN_energies_along_it_eV": [0.46, 0.58, 0.91, 1.19, 0.58, 0.43, 0.0]}, {"hop": 2, "between": ["F", "G"], "largest_moves": "C by 2.1 Å, O by 1.4 Å and O by 1.1 Å", "r2SCAN_energies_along_it_eV": [0.46, 0.53, 0.68, 1.01, 0.91, 0.68, 0.56]}, {"hop": 3, "between": ["F", "G"], "largest_moves": "C by 0.6 Å", "r2SCAN_energies_along_it_eV": [0.46, 0.49, 0.54, 0.56, 0.56]}, {"hop": 4, "between": ["B", "A"], "largest_moves": "O by 1.0 Å and O by 1.0 Å", "r2SCAN_energies_along_it_eV": [0.0, 0.12, 0.38, 0.16, 0.0]}, {"hop": 5, "between": ["D", "B"], "largest_moves": "O by 2.4 Å", "r2SCAN_energies_along_it_eV": [0.3, 0.54, 0.83, 1.12, 1.2, 1.34, 0.84, 0.41, 0.13, 0.0], "is_the_highest": true}, {"hop": 6, "between": ["D", "H"], "largest_moves": "O by 1.5 Å and C by 1.0 Å", "r2SCAN_energies_along_it_eV": [0.3, 0.64, 1.14, 1.34, 1.09]}, {"hop": 7, "between": ["H", "H"], "largest_moves": "C by 0.9 Å", "r2SCAN_energies_along_it_eV": [1.09, 1.17, 1.33, 1.17, 1.09]}], "a_sequence_of_hops_that_repeats": [1, 2, 3, 2, 3, 1, 4, 5, 6, 7, 6, 5, 4], "at_the_highest_saddle": "Nearest to the guest are 1 O at 1.54 Å and 1 Al at 1.95 Å."}, "r2SCAN_as_relaxed_by_sites_in_the_supercell_eV": {"80": 1.32, "320": 1.34, "80, for the larger cell's form and saddle": 1.32}, "structures": {"about": "The cells are the host's r²SCAN ones. The atoms are those within 4.5 Å of the guest, in Å from it, as r²SCAN relaxed them. The saddle needn't lie beside the lowest form.", "space_group": "Ia-3d (230)", "conventional_cell_ang": [[12.009, 0.0, 0.0], [0.0, 12.009, 0.0], [0.0, 0.0, 12.009]], "supercell_ang": [[12.009, 12.009, 0.0], [12.009, -12.009, 0.0], [-12.009, 0.0, -12.009]], "lowest_form": ["C 0.00 0.00 0.00", "O 0.31 0.18 1.48", "Al -1.41 0.67 1.08", "Al 1.81 0.61 -0.57", "Y -1.21 0.60 -1.84", "Y 0.22 -2.38 -0.50", "O 2.19 -1.20 -1.21", "O 1.18 1.01 -2.34", "O 1.39 2.46 0.11", "O 2.61 0.23 1.24", "O -2.63 1.31 -0.08", "O 0.48 -2.20 1.90", "Al 1.59 -0.83 2.35", "O -1.68 -1.82 -1.74", "O -2.07 -0.60 2.19", "O -0.97 1.99 2.22", "Y 1.59 2.04 2.39", "O -1.71 -3.02 0.72", "O -0.93 3.05 -1.69", "Al 0.20 3.63 -0.47", "Al -2.80 -2.36 -0.49", "Al -1.32 -2.40 2.49", "O 3.55 1.29 -0.93", "O 1.15 0.26 3.75", "O -0.66 -0.59 -3.84", "Y 1.71 -0.87 -3.50", "O 0.50 -2.76 -2.91", "Al 3.25 -2.41 -0.52", "O -3.95 -1.16 0.10", "O 2.12 -3.61 0.09", "Y -1.29 0.62 3.98", "O -3.72 0.26 -2.27", "Al -4.33 0.64 -0.50", "Al -1.29 -2.37 -3.49", "O -0.94 4.27 0.72", "Al 1.74 2.14 -3.54"], "highest_saddle": ["C 0.00 0.00 0.00", "O 0.73 0.88 -1.03", "Al 1.31 -0.82 -1.19", "Y -0.32 0.82 1.95", "Y -1.64 -0.77 -1.20", "O -1.56 -1.25 1.38", "Al -0.16 2.43 -1.25", "Al -0.14 -2.15 1.72", "O 0.25 -2.02 -2.00", "O -0.75 2.73 0.55", "O 2.55 -1.39 -0.01", "O 2.27 1.11 1.43", "O 1.07 -1.11 2.50", "O -1.90 1.75 -1.64", "Al 2.79 -0.68 1.77", "O 0.46 -3.34 0.53", "O 2.51 -0.24 -2.47", "O -3.57 -0.11 -0.02", "O -2.65 1.07 2.19", "Al 2.78 2.32 0.26", "O 1.67 3.14 -0.87", "Al -3.23 -0.73 1.80", "O 0.46 2.05 -3.14", "O -1.96 -3.13 -0.87", "Y -3.09 2.23 0.26", "O -1.39 -0.32 -3.65", "Al -0.16 -3.72 -1.26", "O 0.44 2.74 3.05", "Al -0.15 3.82 1.79", "Al -0.17 0.82 -4.24", "O -0.56 0.51 4.31", "O 4.01 1.70 -0.87", "Y 2.76 2.25 -2.71"]}, "warnings_in_any_run_including_those_set_aside": {"cutoff_below_recommended": "The cutoff of 420 eV is below the recommended 500 eV.", "changed_orbitals": "An atom's p, d or f electrons moved to other orbitals or atoms between two SCF runs.", "neb_end_point": "The last end point is at least 1.203 eV higher than another geometry on the same side of the energy maximum, so the barrier from this end point is underestimated.", "neb_electronic_states": "The barrier may be based on energies from two different electronic states.", "barrier_in_doubt": "The path is highest at an end point, so it has no barrier, to the accuracy of force_tolerance.", "lost_moment": "An atom or the cell lost its initial magnetic moment."}, "run_times": ["a first look at one charge, with several r²SCAN relaxations side by side, in our DFT code (81 atoms): 342 s on 16 vCPUs (AMD EPYC).", "a stretch of the search, which is many r²SCAN relaxations and elastic bands, in our DFT code, 3 runs (81 to 321 atoms): 4,691 to 6,205 s each on 16 vCPUs (AMD EPYC).", "r²SCAN single point, in our DFT code, 2 runs (81 atoms): 13 to 15 s each on 16 vCPUs (AMD EPYC).", "r²SCAN single point, at the higher cutoff and on the finer mesh, in our DFT code, 6 runs (321 atoms): 68 to 106 s each on 16 vCPUs (AMD EPYC).", "relaxations in r²SCAN and then in HSE06, in our DFT code (81 atoms): 70 s on 16 vCPUs (AMD EPYC).", "elastic bands in r²SCAN and then in HSE06, with their ends' relaxations, in our DFT code, 5 runs (81 atoms): 270 to 367 s each on 16 vCPUs (AMD EPYC).", "HSE06 single point, in our DFT code (81 atoms): 41 s on 16 vCPUs (AMD EPYC).", "r²SCAN single points that test a closed shell against spin-polarised states, in our DFT code (321 atoms): 338 s on 16 vCPUs (AMD EPYC).", "r²SCAN and HSE06 single points that test a closed shell against spin-polarised states, in our DFT code, 2 runs (81 atoms): 197 to 251 s each on 16 vCPUs (AMD EPYC)."]}